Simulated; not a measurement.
{"formula": "P2O5", "space_group": "Pnma", "property": "point defect", "of": {"defect": "N on O's site", "site": ["O", "4c", 0.2257, 0.25, 0.0146]}, "method": {"name": "DD-RSH-CAM supercell at one k-point, with the atoms held where r²SCAN+rVV10 left them after a search in PBEsol, and corrected for its size", "program": "VASP 6.6.1, with our DFT code for the band gap and the permittivities, and pydefect 0.10.1 for the correction", "known_error": "Four deep acceptors' levels were 0.4 to 1.2 eV deeper than measured."}, "notes": ["Each charge's spin was chosen at a k-point that splits degenerate levels, and in PBEsol unless another came close there, so a higher one may be the true one. Only the nearest neighbours are listed, so longer bonds may be left out.", "In our tests on nine oxides of Zn, Cd or main-group metals, DD-RSH-CAM's gap was always wider than the measured one, by 0.7 eV on average. So this gap may be too wide, and levels may lie nearer one edge or both than is given.", "The remaining notes are on the crystal's structure and ground state.", "The gap in r²SCAN+rVV10 is typically 20 to 30% too narrow, by our tests."], "caution": "Some of these results are doubtful; see the notes after them.", "values": {"host_band_gap_eV": 10.22, "stable_charges": null, "transition_levels": [{"charges": "+1/0", "above_valence_band_eV": null, "below_conduction_band_eV": null}, {"charges": "0/-1", "above_valence_band_eV": 3.75, "below_conduction_band_eV": 6.48}]}, "structure": {"cell": {"a": 9.1, "b": 4.899, "c": 7.108}, "sites": [["P", "4c", 0.0943, 0.25, 0.1581], ["P", "4c", 0.2619, 0.25, 0.7972], ["O", "4c", 0.1425, 0.25, 0.6635], ["O", "4c", 0.2257, 0.25, 0.0146], ["O", "4c", 0.4443, 0.25, 0.4133], ["O", "8d", 0.1299, 0.0017, 0.2905]], "relaxed_in": "r²SCAN+rVV10", "starting_structure": "a measured one from the Crystallography Open Database"}, "ground_state": {"method": "r²SCAN+rVV10", "program": "our DFT code", "energy_above_hull_meV_per_atom": 0, "magnetic_order": "none"}, "notes_on_the_results": {"notes": ["Charges from +1 to −1 were calculated, in a supercell of 112 atoms whose images lie 11.5 Å apart. There, at one mean-value k-point, away from Γ, VASP relaxed eleven defect structures with PBEsol, and then, with r²SCAN+rVV10, the best at each charge that the defect held. A relaxation stops, often at its first step in the second functional, once it is predicted to gain under 4 meV more in the first or 8 meV in the second, and that gain is counted. One that runs out of steps may have up to 50 meV left. The size correction (after Kumagai and Oba) uses a static permittivity of 4.0 to 7.3 by axis. Of three sites it is on the one that is lowest at a charge of −1, by 0.09 and 2.57 eV in PBEsol. Its other charges were started only there, and on another site its levels may differ. Of the four sites that O has, only three were calculated.", "VASP then ran DD-RSH-CAM on three of the defect's structures and on the perfect cell, with the atoms held. Those are the states that were stable in r²SCAN or might become so, and the hybrid hasn't tested any other charge. The valence-band top is the perfect cell's highest level, moved by r²SCAN's step from its k-point to the true top, and the gap of 10.2 eV is DD-RSH-CAM's by our DFT code. DD-RSH-CAM's share of exact exchange falls from 100% at short range to 38% at long range, which is the inverse of the crystal's electronic permittivity, and is half way between at 0.3 Å.", "The study in r²SCAN has these doubts. At a charge of +1, but for the move of the valence-band top to HSE06's, holes are bound hardly more deeply than in the perfect crystal, if at all, and may lie on the host. So that charge isn't counted. Whether a charge more positive than 0 is stable isn't known, since that turns on an energy that this method can't give. The hybrid ran only on its structures, so a level beside a charge of +1 isn't settled here either.", "As the Fermi level rises through the gap, the defect's charge seems to go from +1 to 0, then −1. (+1/0) isn't settled, and came out 1.77 eV above the valence-band top and 8.46 eV below the conduction-band bottom. (0/−1) lies 3.75 eV above the valence-band top and 6.48 eV below the conduction-band bottom.", "Counting from the valence-band top, the study from r²SCAN+rVV10's energies, in HSE06's gap of 7.4 eV, has (+1/0) at 0.66 eV; (0/−1) at 2.30 eV. That puts (+1/0) 6.77 eV and (0/−1) 5.13 eV below HSE06's conduction-band bottom. Not all of that study's levels are settled.", "At a charge of −1, it has 2 P at 1.54 Å, where O had 2 P at 1.58 Å. At a charge of 0, with one unpaired electron and 63% of the atoms' spin on one N, it has 2 P at 1.58 Å, where O had 2 P at 1.58 Å. At a charge of +1, with two unpaired electrons and 63% of the atoms' spin on one N, it has 2 P at 1.66 Å, where O had 2 P at 1.58 Å.", "At a charge of +1, DD-RSH-CAM leaves a force of 3.4 eV/Å, net of any in the perfect cell, on an atom, so that state might gain up to some tenths of an eV by relaxing."]}, "run_times": {"this_property": ["Our DFT code, r²SCAN DFPT permittivity and Born charges with their ground state (28 atoms, 36 k-points, further k-points of its own for the field's response): 15 s on 16 vCPUs (AMD EPYC).", "Our DFT code, RPA@r²SCAN dielectric matrix at one q-point with its ground state (28 atoms, 2 k-points, 1,322 empty bands, 150 eV screening cutoff): 39 s on 16 vCPUs (Intel Xeon).", "Our DFT code, DD-RSH-CAM single point (28 atoms, 16 k-points): 55 s on 16 vCPUs (AMD EPYC).", "Our DFT code, DD-RSH-CAM's screened stand-in single point with band energies (28 atoms, 16 k-points, bands at 2 k-points): 71 s on 16 vCPUs (AMD EPYC).", "Our DFT code, r²SCAN single point, 2 runs (28 atoms): 11 s (36 k-points) and 23 s (120 k-points) on 4 vCPUs (Intel Xeon 6975P-C).", "Our DFT code, r²SCAN single point with band energies, 3 runs (28 atoms): from 11 s (72 k-points, bands at 4 k-points) to 34 s (36 k-points, bands at 65 k-points) on 4 vCPUs, summing to 62 s.", "Our DFT code, HSE06 single point with band energies (28 atoms, 16 k-points, bands at 2 k-points): 65 s on 16 vCPUs (AMD EPYC).", "Our DFT code, r²SCAN DFPT Γ-point phonons, permittivity and Born charges with their ground state (28 atoms, 36 k-points, further k-points of its own for the field's response): 40 s on 16 vCPUs (AMD EPYC).", "pydefect, finite-size charge corrections, 13 runs: 2 to 4 s each on 4 vCPUs (AMD EPYC), summing to 38 s.", "Its runs, timed or not, include those on the perfect crystal, and the semilocal search for the defect's structures."]}}